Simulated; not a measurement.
{"formula": "CaC2O4·3H2O", "space_group": "P-1", "property": "electric field gradients and quadrupole couplings", "method": {"name": "r²SCAN+rVV10", "program": "dft", "known_error": "In our tests on 74 crystals, 83 quadrupole couplings of various elements lay typically 10% from the measured ones, and within 25% four times in five, though small ones can be far off."}, "notes": ["The gradients are for atoms at rest. Vzz is the tensor's principal value of largest size. A coupling is the size of eQVzz/h, for the isotope's tabulated quadrupole moment Q (Stone, IAEA, INDC(NDS)-0833, 2021). A site's number counts its element's sites in the structure's order.", "Our tests had no ²H. Where water or a CH₃, NH₃ or NH₄ group turns, a measured coupling is an average, and can be far smaller.", "The remaining notes are on the crystal's structure and ground state.", "The gap in r²SCAN+rVV10 is typically 20 to 30% too narrow, by our tests."], "caution": "Some of these results are doubtful; see the notes after them.", "values": {"sites": {"Ca": {"Vzz_1e21_V_per_m2": -0.89, "asymmetry": 0.3, "isotope": "43Ca", "quadrupole_coupling_size_MHz": 0.876, "highest_NQR_line_MHz": 0.186}, "H1": {"Vzz_1e21_V_per_m2": 2.95, "asymmetry": 0.14, "isotope": "2H", "quadrupole_coupling_size_MHz": 0.204, "highest_NQR_line_MHz": 0.16}, "H2": {"Vzz_1e21_V_per_m2": 2.98, "asymmetry": 0.13, "isotope": "2H", "quadrupole_coupling_size_MHz": 0.206, "highest_NQR_line_MHz": 0.161}, "H3": {"Vzz_1e21_V_per_m2": 3.81, "asymmetry": 0.1, "isotope": "2H", "quadrupole_coupling_size_MHz": 0.263, "highest_NQR_line_MHz": 0.204}, "H4": {"Vzz_1e21_V_per_m2": 3.75, "asymmetry": 0.11, "isotope": "2H", "quadrupole_coupling_size_MHz": 0.259, "highest_NQR_line_MHz": 0.202}, "H5": {"Vzz_1e21_V_per_m2": 3.62, "asymmetry": 0.12, "isotope": "2H", "quadrupole_coupling_size_MHz": 0.25, "highest_NQR_line_MHz": 0.195}, "H6": {"Vzz_1e21_V_per_m2": 3.56, "asymmetry": 0.13, "isotope": "2H", "quadrupole_coupling_size_MHz": 0.246, "highest_NQR_line_MHz": 0.192}, "C1": {"Vzz_1e21_V_per_m2": 3.75, "asymmetry": 0.28}, "C2": {"Vzz_1e21_V_per_m2": 3.83, "asymmetry": 0.29}, "O1": {"Vzz_1e21_V_per_m2": -12.0, "asymmetry": 0.54, "Vzz_axis": "at 90° to its shortest bond (to C)", "isotope": "17O", "quadrupole_coupling_size_MHz": 7.46, "highest_NQR_line_MHz": 2.13}, "O2": {"Vzz_1e21_V_per_m2": -12.0, "asymmetry": 0.55, "Vzz_axis": "at 89° to its shortest bond (to C)", "isotope": "17O", "quadrupole_coupling_size_MHz": 7.46, "highest_NQR_line_MHz": 2.12}, "O3": {"Vzz_1e21_V_per_m2": -12.3, "asymmetry": 0.9, "Vzz_axis": "at 89° to the line to its nearest atom, an H", "isotope": "17O", "quadrupole_coupling_size_MHz": 7.59, "highest_NQR_line_MHz": 2.04}, "O4": {"Vzz_1e21_V_per_m2": -12.6, "asymmetry": 0.45, "Vzz_axis": "at 90° to its shortest bond (to C)", "isotope": "17O", "quadrupole_coupling_size_MHz": 7.82, "highest_NQR_line_MHz": 2.26}, "O5": {"Vzz_1e21_V_per_m2": -12.2, "asymmetry": 0.87, "Vzz_axis": "at 89° to the line to its nearest atom, an H", "isotope": "17O", "quadrupole_coupling_size_MHz": 7.54, "highest_NQR_line_MHz": 2.04}, "O6": {"Vzz_1e21_V_per_m2": -13.7, "asymmetry": 0.81, "Vzz_axis": "at 87° to the line to its nearest atom, an H", "isotope": "17O", "quadrupole_coupling_size_MHz": 8.49, "highest_NQR_line_MHz": 2.32}, "O7": {"Vzz_1e21_V_per_m2": -12.4, "asymmetry": 0.53, "Vzz_axis": "at 90° to its shortest bond (to C)", "isotope": "17O", "quadrupole_coupling_size_MHz": 7.66, "highest_NQR_line_MHz": 2.19}}}, "structure": {"cell": {"a": 6.073, "b": 6.986, "c": 8.359, "alpha": 76.38, "beta": 69.31, "gamma": 69.67}, "sites": [["Ca", "2i", 0.0933, 0.2697, 0.1911], ["H", "2i", 0.1575, 0.2114, 0.836], ["H", "2i", 0.2139, 0.0013, 0.5769], ["H", "2i", 0.2671, 0.9793, 0.9137], ["H", "2i", 0.2918, 0.8481, 0.3722], ["H", "2i", 0.3766, 0.8107, 0.6694], ["H", "2i", 0.4629, 0.8664, 0.1847], ["C", "2i", 0.062, 0.398, 0.5489], ["C", "2i", 0.4193, 0.5759, 0.9446], ["O", "2i", 0.0721, 0.409, 0.6935], ["O", "2i", 0.1416, 0.2403, 0.475], ["O", "2i", 0.2207, 0.1225, 0.9312], ["O", "2i", 0.2311, 0.537, 0.9496], ["O", "2i", 0.2483, 0.8508, 0.6129], ["O", "2i", 0.2897, 0.8969, 0.2534], ["O", "2i", 0.4925, 0.7278, 0.8575]], "relaxed_in": "r²SCAN+rVV10", "starting_structure": "a measured one from the Crystallography Open Database"}, "ground_state": {"method": "r²SCAN+rVV10", "program": "dft", "energy_above_hull_meV_per_atom": 28, "magnetic_order": "none"}, "notes_on_the_results": {"notes": ["By Löwdin's projections, O4's p orbital along the axis of Vzz holds 1.81 electrons, and the two across it 1.50 each on average; O6's p orbital along the axis of Vzz holds 1.94 electrons, and the two across it 1.57 each on average; O7's p orbital along the axis of Vzz holds 1.81 electrons, and the two across it 1.51 each on average. These counts move charge from anions to cations, so they compare only between sites with like neighbours, and to about 0.03 electron. In our tests such counts followed large changes of a gradient, but not always those of about 10%.", "Where the asymmetry is near 1, Vzz's sign and axis say little."]}, "run_times": {"this_property": ["r²SCAN+rVV10 single point with electric field gradients (32 atoms, 120 k-points): 16 s on 16 vCPUs (AMD EPYC).", "r²SCAN+rVV10 single point (32 atoms, 120 k-points): 22 s on 16 vCPUs (AMD EPYC).", "Together these used 10 vCPU-minutes."]}}